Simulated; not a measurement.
{"formula": "Ba3As2P4O16", "space_group": "C2/c", "property": "point defect", "of": {"defect": "Tm on Ba's site", "site": ["Ba", "4e", 0, 0.0321, 0.25]}, "method": {"name": "HSE06 supercell at one k-point, with the atoms held where r²SCAN left them after a search in PBEsol, and corrected for its size, with the 4f electrons of Tm held in the core, as many as Tm³⁺ has", "program": "VASP 6.6.1, with our DFT code for the band gap and the permittivities, and pydefect 0.10.1 for the correction", "known_error": "This sort of defect wasn't checked systematically, but donors' levels deeper than 0.1 eV were 0.3 eV from measured ones on average, and anion vacancies' 0.5 eV; any level at which the 4f shell of Tm gains or loses an electron is missing, and so is any charge that needs one."}, "notes": ["Only the nearest neighbours are listed, so longer bonds may be left out.", "The remaining notes are on the crystal's structure and ground state.", "The gap in r²SCAN is typically 20 to 30% too narrow, by our tests."], "caution": "Some of these results are doubtful; see the notes after them.", "values": {"host_band_gap_eV": 6.17, "stable_charges": null, "transition_levels": [{"charges": "+1/-2", "above_valence_band_eV": null, "below_conduction_band_eV": null}, {"charges": "-2/-3", "above_valence_band_eV": 4.17, "below_conduction_band_eV": 1.99}]}, "structure": {"cell": {"a": 20.761, "b": 8.51, "c": 8.934, "beta": 107.73}, "sites": [["Ba", "4e", 0, 0.0321, 0.25], ["Ba", "8f", 0.2125, 0.0695, 0.7742], ["As", "8f", 0.0946, 0.4818, 0.6779], ["P", "8f", 0.1185, 0.2011, 0.0099], ["P", "8f", 0.1413, 0.3057, 0.4436], ["O", "8f", 0.0657, 0.2972, 0.3834], ["O", "8f", 0.0838, 0.07, 0.072], ["O", "8f", 0.0844, 0.3641, 0.0389], ["O", "8f", 0.1027, 0.1924, 0.8319], ["O", "8f", 0.163, 0.381, 0.6169], ["O", "8f", 0.1647, 0.4337, 0.339], ["O", "8f", 0.1823, 0.1588, 0.4561], ["O", "8f", 0.1945, 0.2054, 0.0928]], "relaxed_in": "r²SCAN", "starting_structure": "a guess, made by putting other elements into another crystal's structure, and relaxing or resizing it with learned potentials"}, "ground_state": {"method": "r²SCAN", "program": "our DFT code", "energy_above_hull_meV_per_atom": 0, "magnetic_order": "none"}, "notes_on_the_results": {"notes": ["Charges from +1 to −3 were calculated, in a supercell of 100 atoms whose images lie 11.2 Å apart. There, at one mean-value k-point, away from Γ, VASP relaxed 22 defect structures with PBEsol, and then, with r²SCAN, the best at each charge that the defect held. A relaxation stops, often at its first step in the second functional, once it is predicted to gain under 4 meV more in the first or 8 meV in the second, and that gain is counted. One that runs out of steps may have up to 50 meV left. The size correction (after Kumagai and Oba) uses a static permittivity of 7.0 to 10.0 by axis. Of two sites it is on the one that is lowest at a charge of +1, by 0.47 eV in PBEsol. Its other charges were started only there, and on another site its levels may differ.", "VASP then ran HSE06 on five of the defect's structures and on the perfect cell, with the atoms held. Those are the states that were stable in r²SCAN or might become so, and the hybrid hasn't tested any other charge. The valence-band top is the perfect cell's highest level, moved by r²SCAN's step from its k-point to the true top, and the gap of 6.2 eV is HSE06's by our DFT code.", "The study in r²SCAN has these doubts. The closed shell at a charge of −1 came out unstable beside a stable open one, from whose structure it wasn't started. So a lower form or spin of it may have been missed, and its energy and levels aren't settled. The hybrid ran only on its structures, so a level beside a charge of −1 isn't settled here either.", "As the Fermi level rises through the gap, the defect's charge seems to go from +1 to −2, then −3. (+1/−2) isn't settled, and came out 4.01 eV above the valence-band top and 2.16 eV below the conduction-band bottom. It takes more than one electron at once (negative U), and there the charge 0 lies 0.12 eV higher and −1 lies 0.16 eV higher. (−2/−3) lies 4.17 eV above the valence-band top and 1.99 eV below the conduction-band bottom.", "Counting from the valence-band top, the study from r²SCAN's energies, in the same gap, has (+1/−2) at 3.95 eV; (−2/−3) at 4.10 eV. Not all of that study's levels are settled.", "At a charge of +1, it has 7 O at 2.28 to 2.50 Å, where Ba had 8 O at 2.71 to 3.00 Å (of which 1 O is now 3.82 Å away), and lies 0.3 Å off the site, and one O atom has moved 0.8 Å towards the defect's site. At a charge of −2, with one unpaired electron and 77% of the atoms' spin on one As, it has 7 O at 2.22 to 2.46 Å, where Ba had 8 O at 2.71 to 3.00 Å (of which 1 O is now 3.99 Å away), and lies 0.4 Å off the site, and one As atom has moved 1.4 Å off its site. At a charge of −3, it has 7 O at 2.19 to 2.48 Å, where Ba had 8 O at 2.71 to 3.00 Å (of which 1 O is now 3.84 Å away), and lies 0.4 Å off the site, and one As atom has moved 1.5 Å off its site.", "At a charge of −1 and −3 at least one starting structure didn't settle, or rearranged the whole cell, and is left out. The 4f electrons of Tm are held in the core, so any band edge, level or trapping that they would bring is left out.", "In the study in r²SCAN, the last electron at a charge of −3 is bound hardly more deeply, if at all, than one that traps itself in the perfect crystal, which gains 2.13 eV with its self-interaction avoided. So it may belong or pass to the host, and that charge may not be stable. HSE06 often makes so wide a gap too narrow, by a few tenths of an eV or, in the widest, by over 2 eV, so levels may lie further from one edge or both than is given, and one just inside the true gap may be missed."]}, "run_times": {"this_property": ["Our DFT code, r²SCAN single point (50 atoms, 15 k-points): 16 s on 16 vCPUs (Intel Xeon).", "Our DFT code, HSE06 single point with band energies (50 atoms, 9 k-points, bands at 3 k-points): 8.6 min on 16 vCPUs (Intel Xeon).", "Our DFT code, r²SCAN single point with band energies (50 atoms, 36 k-points, bands at 4 k-points): 11 s on 16 vCPUs (AMD EPYC).", "Our DFT code, r²SCAN DFPT Γ-point phonons, permittivity and Born charges with their ground state (50 atoms, 15 k-points, further k-points of its own for the field's response): 4.7 min on 16 vCPUs (Intel Xeon).", "pydefect, finite-size charge corrections, 26 runs: 2 to 4 s each on 4 vCPUs (AMD EPYC), summing to 66 s.", "Its runs, timed or not, include those on the perfect crystal, and the semilocal search for the defect's structures."]}}